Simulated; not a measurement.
{"case": "B in place of Ge at the interface of NiGe(001) on Ge(001)", "method": "The results below are calculated by density functional theory, and not measured. Each follows the name of its functional. The learned potential PET-MAD relaxed 304 starting structures. From its lowest and displacements of the best, r²SCAN in our DFT code (PAW, 500 eV, Gaussian smearing of 0.1 eV) relaxed 34 to 0.02 eV/Å on a shifted 3×2 k-mesh, and gave the listed sites' values on 5×4. The slab has a dipole correction. Its two ends are held, at the distance that PET-MAD's relaxation or else the clean cell gave, unless r²SCAN's stress across it was over 0.3 GPa and so reset that. HSE06, also in our DFT code, ran on the whole cell at r²SCAN's structures. Its value is its difference from r²SCAN on 2×2, added to r²SCAN's. Taking that on 2×2 with another shift instead moves the energies and shifts that are given by up to 0.07 eV. For 4 of HSE06's sites our DFT code warned that a state with a gap or unpaired electrons might lie lower, which wasn't pursued. Band edges are the bulk crystal's in the same functional, placed in the cell by the potential at its atoms. A site has spin only where a moment is given. Nothing has spin–orbit coupling.", "check_against_measurements": "This method failed its check against measurements: r²SCAN missed 14 segregation and partition energies at silicides and germanides by 0.46 eV (root mean square), against 0.28 eV for guessing zero, though nearly all of those rest on one study each and about half weren't at equilibrium. Its shifts at the lowest site missed 22 measured changes in the effective barrier, mostly at unknown densities of dopant, by 0.26 eV, against 0.29 eV for guessing no change, and had the right sign for only 11 of the 15 that were 0.1 eV or more. No measurement tested the segregation energy from the semiconductor's interior, which site is lowest, the barriers themselves, or any value in HSE06 or at the lower density.", "numerical_checks": "In 24 cases at contacts, r²SCAN single points in VASP came within 0.08 eV of our DFT code's for one segregation energy each and any shift, and a finer k-mesh moved those by up to 0.04 eV. A longer search found no lower site for that energy but for a form of Se in Si that only a dense sheet can take. A slab thinner by a fifth moved four dopants' energies at one contact by up to 0.07 eV from the semiconductor's interior and 0.13 eV from the metal's.", "limits": "This is one ordered interface at 0 K, with one dopant atom in each cell. It has no steps, dislocations, vacancies, clusters or second phases, which can dominate a real sample, and nothing tests whether so much of the dopant would dissolve.", "interface": "Calculated figures here are r²SCAN's, unless another method is named. NiGe (MnP type, space group Pnma, with a = 5.31, b = 3.45 and c = 5.80 Å before straining) is laid with its (001) face on Ge(001), and its [2 1 0] direction along the semiconductor's [0 1 0]. The semiconductor has r²SCAN's own lattice, and the contact is strained to fit it, by +1.7% along that direction and +3.8% across it, with a shear strain of 0.8%. That leaves it under a mean tension of 3.8 GPa, which a relaxed film lacks. That stress lowers a dopant's energy inside the contact by about 0.12 eV for each 5 Å³ that it adds, and does the opposite for one that shrinks the crystal. This orientation was picked because it fits a small cell, and needn't be the one in which a real film grows. The Ge ends in a plane of 5 Ge (a whole one has 6), with 1 bond between those atoms. The next plane has 1 Ni, and the one over it 1 Ge. At the interface, 1 Ni lies off the contact's own sites, and is counted with it. The bonds from the semiconductor to the contact, up to 1.2 times the sum of the covalent radii, are 7 Ge–Ni of 2.35 to 2.53 Å and 5 Ge–Ge of 2.43 to 2.80 Å. The slab has 30 Å of the semiconductor under 17 Å of the contact. The contact's far face is held on the strained crystal's sites, and is bare. Hydrogen closes every bond of the semiconductor's far face. In r²SCAN the Fermi level lies in or close to the valence band, so carriers bend the bands, by 0.06 eV between a depth of 8 Å and where the barrier is read. A test of whether the clean slab would keep a magnetic moment gave no result. The learned potential PET-MAD searched over where each crystal ends and how the two lie, with single atoms of Ni and Ge added or removed, and r²SCAN relaxed 10 of its lowest structures. The lowest of those was taken. Short anneals with that potential then found no lower arrangement of the same atoms. The search may have missed a lower structure, and kept only abrupt ones, so any mixing or further reaction of the two crystals is left out. The structure wasn't compared with a measured one.", "definitions": "The segregation energy is that of the cell with B on the lowest site found at the interface, less that with it on the lowest found in one side's interior, both in place of Ge. It is negative where the dopant prefers the interface, which reaches from about 3.7 Å under the boundary to 3.6 Å over it. The boundary is the height at which Ge, below, meets NiGe. The energies in sites count from that lowest site at the interface. Every cell is neutral and has one dopant, so in an interior too the dopants form a sheet. Its carriers can pass to the other side, 1 to 2 nm away, so that reference isn't a bulk crystal's at a set Fermi level. The shift is the doped cell's barrier for electrons less the clean cell's, from the electrostatic potential at the deep atoms of each side, so that it includes any band bending in the first 1 to 2 nm. The barrier for holes changes by as much the other way. A barrier lies between the Fermi level and a band edge of bulk Ge, and is negative where the Fermi level is in that band. B was also tried in place of Ni or as an interstitial, with DFT only where the potential put that near the lowest. Sites that replace different atoms are compared at the chemical potentials that the crystals Ge and NiGe set.", "warnings": ["HSE06 had a coarse k-mesh here, on which other contacts' shifts were up to about 0.1 eV off.", "In r²SCAN the fit leaves NiGe under a mean tension of 3.8 GPa, which can move a misfitting dopant's energy there by tenths of an eV from a relaxed film's.", "There is no value at a lower density, so how far the results are from a lone dopant's is untested.", "Some of these results are doubtful; see the notes after them."], "dopant_density_in_1e14_per_cm2": 1.03, "segregation_energy_eV": {"from the interior of Ge": {"r2SCAN": -0.42, "HSE06": -0.46}, "from the interior of NiGe": {"r2SCAN": -0.82, "HSE06": -0.96}}, "electron_barrier_shift_eV": {"r2SCAN": 0.0, "HSE06": -0.01}, "lowest_site_at_the_interface": {"relaxed_in": "r2SCAN", "place": "the second atomic layer of NiGe", "sort": "in place of Ge", "height_over_the_boundary_A": 0.8, "neighbours": "3 Ni at 1.91 to 2.03 Å and 1 Ge at 2.14 Å", "replaces_atom": 126}, "partition_energy_eV": {"inside NiGe less inside Ge": {"r2SCAN": 0.4, "HSE06": 0.5}}, "barriers_eV": {"r2SCAN": {"clean": {"for electrons": 0.38, "for holes": -0.03}, "doped": {"for electrons": 0.38, "for holes": -0.03}}, "HSE06": {"clean": {"for electrons": 0.73, "for holes": 0.01}, "doped": {"for electrons": 0.72, "for holes": 0.02}}}, "over_all_sorts_of_site_in_r2SCAN": {"lowest_sort": {"at the interface": "as an interstitial", "inside Ge": "in place of Ge", "inside NiGe": "in place of Ge"}, "segregation_energy_eV": {"from the interior of Ge": -0.58, "from the interior of NiGe": -0.98}, "electron_barrier_shift_eV": -0.01}, "sites": [{"relaxed_in": "r2SCAN", "place": "the interior of Ge", "sort": "in place of Ge", "height_over_the_boundary_A": -14.4, "neighbours": "4 Ge at 2.14 to 2.15 Å", "replaces_atom": 77, "counts_as_the_interface": false, "energy_eV": {"r2SCAN": 0.42, "HSE06": 0.46}, "raises_the_upper_ends_levels_against_the_lowers_by_eV": {"r2SCAN": -0.15}}, {"relaxed_in": "r2SCAN", "place": "the seventh atomic layer of Ge", "sort": "in place of Ge", "height_over_the_boundary_A": -8.7, "neighbours": "4 Ge at 2.14 to 2.15 Å", "replaces_atom": 99, "counts_as_the_interface": false, "energy_eV": {"r2SCAN": 0.38}}, {"relaxed_in": "r2SCAN", "place": "the third atomic layer of Ge", "sort": "in place of Ge", "height_over_the_boundary_A": -3.1, "neighbours": "4 Ge at 2.09 to 2.16 Å", "replaces_atom": 136, "counts_as_the_interface": true, "energy_eV": {"r2SCAN": 0.17, "HSE06": 0.12}, "electron_barrier_shift_eV": {"r2SCAN": 0.04, "HSE06": 0.07}}, {"relaxed_in": "r2SCAN", "place": "the second atomic layer of Ge", "sort": "in place of Ge", "height_over_the_boundary_A": -1.9, "neighbours": "4 Ge at 2.09 to 2.13 Å", "replaces_atom": 137, "largest_move_of_another_atom_A": 0.7, "counts_as_the_interface": true, "energy_eV": {"r2SCAN": 0.18}, "electron_barrier_shift_eV": {"r2SCAN": 0.02}}, {"relaxed_in": "r2SCAN", "place": "the second atomic layer of Ge", "sort": "in place of Ge", "height_over_the_boundary_A": -1.7, "neighbours": "4 Ge at 2.10 to 2.14 Å", "replaces_atom": 125, "counts_as_the_interface": true, "energy_eV": {"r2SCAN": 0.18}, "electron_barrier_shift_eV": {"r2SCAN": 0.02}}, {"relaxed_in": "r2SCAN", "place": "the interface", "sort": "as an interstitial", "height_over_the_boundary_A": -0.6, "neighbours": "4 Ge at 2.06 to 2.10 Å", "largest_move_of_another_atom_A": 1.5, "counts_as_the_interface": true, "energy_eV": {"r2SCAN": -0.16, "HSE06": -0.28}, "electron_barrier_shift_eV": {"r2SCAN": -0.01, "HSE06": -0.03}}, {"relaxed_in": "r2SCAN", "place": "the first atomic layer of Ge", "sort": "in place of Ge", "height_over_the_boundary_A": -0.1, "neighbours": "4 Ge at 2.09 to 2.29 Å and 1 Ni at 2.24 Å", "replaces_atom": 120, "moved_off_that_site_A": 0.4, "counts_as_the_interface": true, "energy_eV": {"r2SCAN": 0.24}, "electron_barrier_shift_eV": {"r2SCAN": -0.01}}, {"relaxed_in": "r2SCAN", "place": "the second atomic layer of NiGe", "sort": "in place of Ge", "height_over_the_boundary_A": 0.8, "neighbours": "3 Ni at 1.91 to 2.03 Å and 1 Ge at 2.14 Å", "replaces_atom": 126, "counts_as_the_interface": true, "energy_eV": {"r2SCAN": 0.0, "HSE06": 0.0}, "electron_barrier_shift_eV": {"r2SCAN": 0.0, "HSE06": -0.01}}, {"relaxed_in": "r2SCAN", "place": "the interior of NiGe", "sort": "in place of Ge", "height_over_the_boundary_A": 8.7, "neighbours": "5 Ni at 1.99 to 2.23 Å", "replaces_atom": 221, "counts_as_the_interface": false, "energy_eV": {"r2SCAN": 0.83}}, {"relaxed_in": "r2SCAN", "place": "the interior of NiGe", "sort": "in place of Ge", "height_over_the_boundary_A": 8.8, "neighbours": "5 Ni at 1.99 to 2.20 Å", "replaces_atom": 237, "counts_as_the_interface": false, "energy_eV": {"r2SCAN": 0.82, "HSE06": 0.96}}], "change_in_an_electrons_potential_energy": {"about": "In r²SCAN, with the dopant on that lowest site: the median over the other atoms in slices of 4 Å, against the deep atoms of Ge.", "height_over_the_boundary_A": [-29, -26, -21, -18, -14, -10, -6, -2, 2, 6, 10, 14, 17], "eV": [0.0, 0.0, 0.0, 0.0, 0.0, 0.0, 0.0, 0.0, -0.03, -0.01, 0.0, 0.0, 0.0]}, "structures": {"about": "Cartesian positions in Å, both relaxed in r²SCAN. The doped one has the lowest site at the interface, and began from PET-MAD's relaxed structure. Atoms count from 1.", "cell": [[4.013, 8.0261, 0.0], [-8.0261, 8.0261, 0.0], [0.0, 0.0, 61.3944]], "boundary_z": 37.74, "held_atoms": [1, 2, 8, 9, 15, 16, 22, 23, 29, 30, 36, 37, 43, 44, 45, 46, 47, 48, 49, 50, 51, 52, 53, 54, 198, 199, 200, 201, 214, 215, 216, 217, 230, 231, 232, 233, 246, 247, 248, 249, 262, 263, 264, 265], "clean": ["Ge -0.010 2.310 7.882", "Ge -2.016 13.998 9.213", "Ge -6.029 7.983 10.627", "Ge -0.009 12.046 12.042", "Ge -4.022 6.026 13.460", "Ge 1.998 10.033 14.879", "Ge -2.014 4.014 16.298", "Ge -0.009 6.323 7.883", "Ge -6.029 9.985 9.212", "Ge -6.029 11.995 10.627", "Ge -4.022 8.033 12.042", "Ge -4.022 10.040 13.460", "Ge -2.015 6.020 14.878", "Ge -2.014 8.026 16.297", "Ge -0.010 10.336 7.882", "Ge 1.997 5.971 9.213", "Ge 1.997 7.983 10.627", "Ge -4.022 12.046 12.042", "Ge -4.022 14.052 13.460", "Ge -2.015 10.033 14.879", "Ge -2.014 12.040 16.298", "Ge -4.023 6.323 7.883", "Ge 1.997 9.985 9.212", "Ge -2.016 3.969 10.627", "Ge 4.004 8.033 12.042", "Ge -0.009 2.014 13.460", "Ge -2.015 14.046 14.878", "Ge -6.028 8.026 16.297", "Ge -4.023 10.336 7.882", "Ge -2.016 5.972 9.213", "Ge -2.016 7.983 10.627", "Ge -0.009 4.020 12.042", "Ge -0.009 6.026 13.460", "Ge -6.028 10.033 14.879", "Ge 1.999 4.014 16.298", "Ge -4.023 14.349 7.883", "Ge -2.016 9.985 9.213", "Ge -2.016 11.995 10.627", "Ge -0.009 8.033 12.042", "Ge -0.009 10.040 13.460", "Ge 1.998 6.020 14.878", "Ge 1.999 8.026 16.297", "H -0.009 3.816 7.617", "H -0.009 1.657 6.500", "H -0.009 5.671 6.500", "H -0.009 7.829 7.618", "H -0.009 11.842 7.617", "H -0.010 9.683 6.500", "H -4.023 7.829 7.619", "H -4.023 5.671 6.500", "H -4.023 11.842 7.617", "H -4.022 9.683 6.500", "H -4.022 13.697 6.500", "H -4.022 15.855 7.619", "Ge 4.005 8.026 17.717", "Ge -0.008 2.006 19.136", "Ge -2.013 14.047 20.558", "Ge -6.026 8.028 21.979", "Ge -0.006 12.037 23.392", "Ge -4.023 6.017 24.809", "Ge 2.003 10.033 26.246", "Ge -2.017 4.018 27.666", "Ge 4.008 8.020 29.077", "Ge -0.008 4.014 17.718", "Ge -0.007 6.021 19.138", "Ge -6.027 10.032 20.555", "Ge 2.000 4.011 21.974", "Ge -4.019 8.030 23.399", "Ge -4.017 10.037 24.821", "Ge -2.018 6.011 26.226", "Ge -2.010 8.018 27.635", "Ge -0.011 4.024 29.090", "Ge -0.007 8.026 17.716", "Ge -0.007 10.032 19.135", "Ge 2.000 6.021 20.558", "Ge 2.001 8.027 21.979", "Ge -4.018 12.037 23.392", "Ge -4.019 14.041 24.811", "Ge -2.006 10.039 26.237", "Ge -2.008 12.048 27.661", "Ge -0.006 7.999 29.053", "Ge -0.008 12.040 17.718", "Ge -4.020 6.021 19.138", "Ge 1.999 10.032 20.556", "Ge -2.013 4.013 21.973", "Ge 4.007 8.028 23.401", "Ge -0.005 2.011 24.821", "Ge -2.014 14.047 26.232", "Ge -6.029 8.028 27.648", "Ge -0.009 12.045 29.094", "Ge -4.021 8.026 17.716", "Ge -4.020 10.032 19.136", "Ge -2.013 6.022 20.557", "Ge -2.012 8.028 21.979", "Ge -0.007 4.011 23.392", "Ge -0.006 6.014 24.814", "Ge -6.025 10.042 26.243", "Ge 2.004 4.020 27.674", "Ge -4.014 8.033 29.049", "Ge -4.021 12.040 17.718", "Ge -4.020 14.047 19.138", "Ge -2.013 10.031 20.554", "Ge -2.012 12.036 21.973", "Ge -0.005 8.026 23.400", "Ge -0.001 10.035 24.819", "Ge 2.002 6.010 26.231", "Ge 2.007 8.012 27.649", "Ge -4.007 12.050 29.091", "Ge -0.029 2.004 30.486", "Ge -5.980 6.053 31.944", "Ge -6.013 8.086 33.363", "Ge -0.015 12.008 34.835", "Ge -4.318 6.027 36.215", "Ge -1.775 1.861 37.879", "Ge -0.001 6.028 30.527", "Ge -6.032 10.030 31.873", "Ge -6.010 12.011 33.302", "Ge -4.066 8.114 34.875", "Ge -3.799 10.168 36.271", "Ge -2.203 6.168 37.468", "Ge -0.026 9.993 30.462", "Ge 2.022 6.033 31.941", "Ge 2.013 8.049 33.367", "Ge -3.920 12.004 34.624", "Ge -4.042 14.004 36.000", "Ge -1.210 8.295 38.191", "Ge -4.005 6.053 30.491", "Ge 1.957 10.012 31.889", "Ge -2.095 3.999 33.280", "Ge 0.011 0.078 34.796", "Ge 0.062 2.116 36.225", "Ge -2.339 13.780 37.760", "Ge -4.012 10.023 30.482", "Ge -2.023 6.055 31.944", "Ge -2.030 8.030 33.438", "Ge -0.078 3.945 34.606", "Ge -0.122 5.911 36.032", "Ge -5.926 10.801 37.437", "Ge -3.991 14.055 30.525", "Ge -2.008 9.978 31.908", "Ge -1.925 12.002 33.270", "Ge 0.029 8.058 34.825", "Ge 0.100 10.015 36.417", "Ge 1.967 5.280 37.155", "Ni 3.095 8.634 39.692", "Ni -2.247 2.904 40.124", "Ge -6.598 7.987 39.125", "Ge 0.147 2.423 40.828", "Ni -6.157 7.175 42.435", "Ni 0.615 1.540 43.161", "Ge 3.528 7.800 41.950", "Ge -1.731 2.178 43.676", "Ni -3.094 5.468 39.695", "Ni -4.514 8.011 40.343", "Ge -0.934 4.591 39.093", "Ge -2.271 7.292 40.908", "Ni -0.583 3.901 42.495", "Ni -1.793 6.332 43.163", "Ge -2.844 4.540 41.877", "Ge -4.094 7.042 43.650", "Ni -5.825 10.209 39.711", "Ni 1.047 4.676 40.367", "Ge -3.565 9.885 39.184", "Ge -4.652 12.094 40.720", "Ni -2.970 8.851 42.465", "Ni -4.157 11.220 43.079", "Ge -5.332 9.458 41.956", "Ge 1.522 3.786 43.652", "Ni -0.166 7.017 39.842", "Ni -1.299 9.533 40.287", "Ge 2.096 6.549 39.221", "Ge 0.980 8.781 40.874", "Ni 2.642 5.521 42.463", "Ni 1.432 7.948 43.144", "Ge 0.300 6.140 42.010", "Ge -0.908 8.626 43.668", "Ni -2.519 12.136 39.567", "Ni -3.809 14.332 40.331", "Ge -0.286 11.487 39.075", "Ge -5.300 5.755 40.758", "Ni 0.206 10.371 42.417", "Ni -0.932 12.802 43.074", "Ge -2.099 11.117 41.816", "Ge -3.275 13.448 43.619", "Ni -1.884 10.416 37.726", "Ni 3.061 8.699 45.282", "Ni -2.165 3.082 45.933", "Ge -6.627 8.052 44.729", "Ge 0.183 2.424 46.475", "Ni -6.181 7.171 48.081", "Ni 3.070 8.724 50.904", "Ni -2.142 3.105 51.550", "Ni 0.638 1.543 48.737", "Ge -6.627 8.059 50.345", "Ge 3.517 7.818 47.536", "Ge -1.704 2.207 49.292", "Ge 0.184 2.464 52.121", "Ni -6.194 7.193 53.686", "Ni 0.628 1.575 54.348", "Ge 3.508 7.854 53.140", "Ge -1.709 2.236 54.894", "Ni -3.357 5.512 45.270", "Ni -4.542 7.932 45.917", "Ge -1.025 4.827 44.752", "Ge -2.215 7.261 46.469", "Ni -0.576 3.951 48.074", "Ni -3.350 5.516 50.901", "Ni -4.549 7.921 51.549", "Ni -1.767 6.363 48.730", "Ge -1.012 4.848 50.339", "Ge -2.912 4.620 47.529", "Ge -4.103 7.032 49.290", "Ge -2.223 7.279 52.121", "Ni -0.576 3.983 53.686", "Ni -1.780 6.391 54.348", "Ge -2.913 4.644 53.140", "Ge -4.117 7.052 54.894", "Ni -5.758 10.323 45.279", "Ni 1.064 4.686 45.925", "Ge -3.416 9.699 44.712", "Ge -4.613 12.070 46.474", "Ni -2.968 8.778 48.080", "Ni -5.760 10.331 50.900", "Ni 1.063 4.710 51.545", "Ni -4.176 11.183 48.739", "Ge -3.416 9.666 50.344", "Ge -5.306 9.434 47.540", "Ge 1.505 3.814 49.286", "Ge -4.633 12.093 52.121", "Ni -2.984 8.799 53.686", "Ni -4.188 11.206 54.348", "Ge -5.321 9.460 53.140", "Ge 1.501 3.841 54.894", "Ni -0.138 7.110 45.266", "Ni -1.343 9.529 45.934", "Ge 2.203 6.430 44.733", "Ge 0.986 8.853 46.480", "Ni 2.644 5.560 48.079", "Ni -0.140 7.118 50.902", "Ni -1.339 9.524 51.554", "Ni 1.440 7.960 48.741", "Ge 2.201 6.451 50.345", "Ge 0.308 6.215 47.530", "Ge -0.897 8.635 49.294", "Ge 0.986 8.884 52.121", "Ni 2.635 5.588 53.686", "Ni 1.431 7.996 54.348", "Ge 0.297 6.249 53.140", "Ge -0.906 8.657 54.894", "Ni -2.541 11.950 45.259", "Ni -3.741 14.330 45.918", "Ge -0.218 11.276 44.697", "Ge -5.419 5.657 46.475", "Ni 0.235 10.379 48.083", "Ni -2.546 11.936 50.901", "Ni -3.749 14.340 51.548", "Ni -0.966 12.791 48.741", "Ge -0.207 11.271 50.343", "Ge -2.100 11.050 47.533", "Ge -3.305 13.451 49.292", "Ge -5.433 5.674 52.121", "Ni 0.227 10.404 53.686", "Ni -0.977 12.812 54.348", "Ge -2.110 11.065 53.140", "Ge -3.314 13.473 54.894"], "doped": ["Ge -0.010 2.310 8.004", "Ge -2.016 13.998 9.334", "Ge -6.018 7.984 10.748", "Ge 0.005 12.052 12.162", "Ge -3.999 6.034 13.579", "Ge 2.024 10.045 14.998", "Ge -1.980 4.026 16.416", "Ge -0.009 6.323 8.004", "Ge -6.029 9.985 9.334", "Ge -6.018 11.997 10.748", "Ge -4.008 8.039 12.162", "Ge -3.999 10.047 13.580", "Ge -1.989 6.031 14.997", "Ge -1.980 8.039 16.415", "Ge -0.010 10.336 8.004", "Ge 1.997 5.972 9.334", "Ge 2.009 7.984 10.748", "Ge -4.008 12.052 12.162", "Ge -3.999 14.060 13.579", "Ge -1.990 10.044 14.998", "Ge -1.980 12.052 16.416", "Ge -4.023 6.323 8.004", "Ge 1.997 9.985 9.334", "Ge -2.005 3.971 10.748", "Ge 4.018 8.039 12.162", "Ge 0.014 2.021 13.580", "Ge -1.990 14.057 14.997", "Ge -5.994 8.039 16.415", "Ge -4.023 10.336 8.004", "Ge -2.016 5.972 9.334", "Ge -2.005 7.984 10.748", "Ge 0.005 4.026 12.162", "Ge 0.014 6.034 13.579", "Ge -6.003 10.045 14.998", "Ge 2.033 4.026 16.416", "Ge -4.023 14.349 8.004", "Ge -2.016 9.985 9.334", "Ge -2.005 11.997 10.748", "Ge 0.005 8.039 12.162", "Ge 0.014 10.047 13.580", "Ge 2.024 6.031 14.997", "Ge 2.033 8.039 16.415", "H -0.009 3.816 7.739", "H -0.009 1.657 6.621", "H -0.009 5.671 6.622", "H -0.009 7.829 7.740", "H -0.009 11.842 7.739", "H -0.010 9.683 6.621", "H -4.023 7.829 7.740", "H -4.023 5.671 6.622", "H -4.023 11.842 7.738", "H -4.022 9.683 6.621", "H -4.022 13.697 6.622", "H -4.022 15.855 7.741", "Ge 4.043 8.043 17.834", "Ge 0.039 2.025 19.253", "Ge -1.964 14.068 20.673", "Ge -5.968 8.051 22.093", "Ge 0.055 12.064 23.507", "Ge -3.952 6.046 24.924", "Ge 2.075 10.062 26.357", "Ge -1.935 4.045 27.778", "Ge 4.095 8.058 29.192", "Ge 0.030 4.030 17.835", "Ge 0.039 6.039 19.254", "Ge -5.977 10.054 20.671", "Ge 2.059 4.035 22.091", "Ge -3.958 8.055 23.512", "Ge -3.948 10.064 24.932", "Ge -1.944 6.041 26.341", "Ge -1.930 8.051 27.747", "Ge 0.079 4.056 29.197", "Ge 0.030 8.043 17.833", "Ge 0.039 10.050 19.252", "Ge 2.049 6.042 20.673", "Ge 2.058 8.050 22.093", "Ge -3.956 12.066 23.508", "Ge -3.946 14.073 24.927", "Ge -1.934 10.069 26.347", "Ge -1.927 12.080 27.768", "Ge 0.075 8.034 29.164", "Ge 0.030 12.057 17.835", "Ge -3.974 6.039 19.253", "Ge 2.048 10.054 20.672", "Ge -1.955 4.037 22.089", "Ge 4.068 8.056 23.513", "Ge 0.064 2.039 24.933", "Ge -1.939 14.083 26.349", "Ge -5.944 8.069 27.767", "Ge 0.072 12.080 29.199", "Ge -3.984 8.043 17.833", "Ge -3.974 10.050 19.252", "Ge -1.964 6.043 20.672", "Ge -1.954 8.050 22.093", "Ge 0.054 4.039 23.507", "Ge 0.064 6.043 24.929", "Ge -5.953 10.074 26.353", "Ge 2.088 4.053 27.781", "Ge -3.924 8.079 29.169", "Ge -3.983 12.056 17.835", "Ge -3.974 14.064 19.254", "Ge -1.964 10.053 20.670", "Ge -1.955 12.060 22.088", "Ge 0.055 8.052 23.514", "Ge 0.068 10.062 24.930", "Ge 2.077 6.045 26.344", "Ge 2.089 8.045 27.765", "Ge -3.922 12.084 29.198", "Ge 0.078 2.044 30.602", "Ge -5.888 6.079 32.051", "Ge -5.902 8.097 33.477", "Ge 0.138 12.068 35.046", "Ge -4.093 6.100 36.529", "Ge -1.746 1.876 37.893", "Ge 0.084 6.058 30.631", "Ge -5.920 10.059 31.997", "Ge -5.900 12.050 33.410", "Ge -3.955 8.103 35.003", "Ge -3.711 10.163 36.350", "Ge -1.809 6.458 37.653", "Ge 0.064 10.032 30.570", "Ge 2.113 6.064 32.036", "Ge 2.117 8.098 33.430", "Ge -3.806 12.029 34.736", "Ge -3.923 14.047 36.082", "B -1.284 8.335 38.547", "Ge -3.920 6.089 30.594", "Ge 2.055 10.071 31.983", "Ge -2.019 4.050 33.392", "Ge 0.100 0.114 34.870", "Ge 0.122 2.158 36.279", "Ge -2.273 13.875 37.897", "Ge -3.902 10.074 30.609", "Ge -1.939 6.093 32.042", "Ge -1.937 8.064 33.536", "Ge 0.011 4.002 34.682", "Ge 0.049 5.994 36.065", "Ge -5.862 10.827 37.479", "Ge -3.899 14.087 30.630", "Ge -1.894 10.043 32.048", "Ge -1.777 12.071 33.435", "Ge 0.141 8.120 34.873", "Ge 0.114 10.008 36.503", "Ge 2.090 5.306 37.206", "Ni 3.024 8.620 39.705", "Ni -2.265 2.906 40.160", "Ge -6.700 8.071 39.139", "Ge 0.118 2.385 40.840", "Ni -6.212 7.158 42.449", "Ni 0.563 1.526 43.176", "Ge 3.485 7.789 41.956", "Ge -1.783 2.157 43.668", "Ni -3.181 5.405 39.657", "Ni -4.621 7.980 40.375", "Ge -0.947 4.530 39.078", "Ge -2.402 7.233 40.908", "Ni -0.642 3.876 42.473", "Ni -1.853 6.310 43.140", "Ge -2.904 4.512 41.869", "Ge -4.151 7.015 43.662", "Ni -5.829 10.229 39.750", "Ni 0.983 4.658 40.386", "Ge -3.604 9.813 39.222", "Ge -4.673 12.096 40.722", "Ni -3.020 8.816 42.474", "Ni -4.193 11.201 43.084", "Ge -5.383 9.445 41.988", "Ge 1.472 3.773 43.641", "Ni -0.369 7.015 39.727", "Ni -1.337 9.408 40.271", "Ge 2.036 6.522 39.291", "Ge 0.913 8.737 40.830", "Ni 2.589 5.509 42.453", "Ni 1.373 7.923 43.114", "Ge 0.229 6.139 41.971", "Ge -0.956 8.598 43.669", "Ni -2.527 12.104 39.582", "Ni -3.821 14.330 40.346", "Ge -0.336 11.349 39.110", "Ge -5.355 5.715 40.805", "Ni 0.161 10.324 42.405", "Ni -0.983 12.766 43.075", "Ge -2.134 11.055 41.815", "Ge -3.329 13.429 43.624", "Ni -1.811 10.030 37.850", "Ni 3.014 8.680 45.274", "Ni -2.202 3.062 45.926", "Ge -6.669 8.033 44.738", "Ge 0.142 2.409 46.470", "Ni -6.209 7.160 48.078", "Ni 3.053 8.715 50.902", "Ni -2.156 3.098 51.548", "Ni 0.611 1.531 48.732", "Ge -6.643 8.053 50.344", "Ge 3.486 7.805 47.536", "Ge -1.730 2.194 49.291", "Ge 0.169 2.457 52.120", "Ni -6.194 7.193 53.686", "Ni 0.628 1.575 54.348", "Ge 3.508 7.854 53.140", "Ge -1.709 2.236 54.894", "Ni -3.395 5.489 45.270", "Ni -4.582 7.915 45.920", "Ge -1.070 4.808 44.735", "Ge -2.253 7.239 46.472", "Ni -0.605 3.937 48.073", "Ni -3.366 5.508 50.900", "Ni -4.563 7.916 51.547", "Ni -1.795 6.348 48.730", "Ge -1.028 4.840 50.340", "Ge -2.940 4.603 47.527", "Ge -4.130 7.020 49.290", "Ge -2.237 7.273 52.121", "Ni -0.576 3.983 53.686", "Ni -1.780 6.391 54.348", "Ge -2.913 4.644 53.140", "Ge -4.117 7.052 54.894", "Ni -5.802 10.310 45.277", "Ni 1.024 4.672 45.912", "Ge -3.455 9.681 44.717", "Ge -4.654 12.054 46.470", "Ni -2.996 8.765 48.078", "Ni -5.775 10.324 50.900", "Ni 1.050 4.701 51.545", "Ni -4.202 11.171 48.735", "Ge -3.432 9.660 50.342", "Ge -5.335 9.424 47.539", "Ge 1.479 3.802 49.286", "Ge -4.645 12.088 52.120", "Ni -2.984 8.799 53.686", "Ni -4.188 11.206 54.348", "Ge -5.321 9.460 53.140", "Ge 1.501 3.841 54.894", "Ni -0.179 7.085 45.263", "Ni -1.378 9.508 45.933", "Ge 2.160 6.416 44.719", "Ge 0.947 8.831 46.480", "Ni 2.615 5.546 48.077", "Ni -0.156 7.110 50.900", "Ni -1.354 9.519 51.552", "Ni 1.411 7.947 48.741", "Ge 2.185 6.442 50.345", "Ge 0.278 6.198 47.529", "Ge -0.924 8.621 49.294", "Ge 0.971 8.877 52.121", "Ni 2.635 5.588 53.686", "Ni 1.431 7.996 54.348", "Ge 0.297 6.249 53.140", "Ge -0.906 8.657 54.894", "Ni -2.578 11.931 45.258", "Ni -3.786 14.311 45.920", "Ge -0.255 11.247 44.691", "Ge -5.458 5.639 46.475", "Ni 0.207 10.365 48.080", "Ni -2.561 11.929 50.899", "Ni -3.762 14.334 51.547", "Ni -0.993 12.777 48.740", "Ge -0.223 11.262 50.342", "Ge -2.129 11.036 47.531", "Ge -3.331 13.440 49.291", "Ge -5.447 5.667 52.121", "Ni 0.227 10.404 53.686", "Ni -0.977 12.812 54.348", "Ge -2.110 11.065 53.140", "Ge -3.314 13.473 54.894"]}, "notes_on_the_results": {"warnings": ["At the interface r²SCAN puts B 0.16 eV lower as an interstitial, so the main values aren't those of its lowest site.", "In r²SCAN the Fermi level of the clean and doped cells lies at or past a band edge of Ge. Carriers then limit the shift, which depends on the method's gap and the slab's thickness.", "In HSE06 the Fermi level of the clean and doped cells lies at or past a band edge of Ge. Carriers then limit the shift, which depends on the method's gap and the slab's thickness."]}, "run_times": ["r²SCAN relaxation in our DFT code, 39 runs (265 to 266 atoms): 574 to 2,549 s each on 32 vCPUs (AMD EPYC).", "search of the dopant's sites with the learned potential PET-MAD (265 atoms): 1,244 s on 16 vCPUs (AMD EPYC).", "r²SCAN single point in our DFT code, 14 runs (2 to 266 atoms): 5 to 676 s each on 16 vCPUs (AMD EPYC).", "r²SCAN single point in our DFT code, 11 runs (265 to 266 atoms): 424 to 706 s each on 32 vCPUs (AMD EPYC).", "run in our DFT code that needed a larger machine, 3 runs (265 atoms): 737 to 934 s each on 32 vCPUs (AMD EPYC).", "r²SCAN single point in our DFT code, 3 runs (265 atoms): 895 to 1,233 s each on 60 vCPUs (Intel Xeon).", "HSE06 single point in our DFT code, 12 runs (265 to 266 atoms): 591 to 2,020 s each on 60 vCPUs (AMD EPYC, Intel Xeon).", "HSE06 single point in our DFT code (2 atoms): 7 s on 16 vCPUs (AMD EPYC).", "r²SCAN band edges of a bulk crystal in our DFT code, 2 runs (2 atoms): 6 to 7 s each on 16 vCPUs (AMD EPYC).", "HSE06 band edges of a bulk crystal in our DFT code (2 atoms): 9 s on 16 vCPUs (AMD EPYC)."]}